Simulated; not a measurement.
{"formula": "KHgBrF2", "space_group": "P2_1/m", "property": "band gap", "method": {"name": "HSE06, without phonons or spin–orbit coupling, but for the values that name the coupling", "program": "dft", "known_error": "In our tests on 150 semiconductors to which it gave 1 to 4 eV, HSE06 missed the measured gap by 0.3 eV on average, and was up to about 1 eV too narrow in ionic ones."}, "notes": ["The change that spin–orbit coupling makes to the gap is from HSE06 made self-consistent with it.", "In our tests on 16 gaps under 4 eV, HSE06 with the coupling was 0.2 eV narrower than measured on average, and it can be 1 eV narrower in an ionic crystal.", "Coordinates of k are in the reciprocal axes of the conventional cell."], "values": {"band_gap_eV": 3.7, "gap_type": "indirect", "valence_top_at": "zone-boundary point k = (0, 0, 0.5)", "conduction_bottom_at": "Γ", "least_direct_gap_eV": 3.73, "least_direct_gap_at": "Γ", "band_gap_with_spin_orbit_eV": 3.63, "least_direct_gap_with_spin_orbit_eV": 3.67}, "structure": {"cell": {"a": 6.326, "b": 4.493, "c": 8.05, "beta": 100.14}, "sites": [["K", "2e", 0.1984, 0.25, 0.4096], ["Hg", "2e", 0.189, 0.25, 0.9096], ["Br", "2e", 0.5356, 0.25, 0.7984], ["F", "2e", 0.9791, 0.25, 0.647], ["F", "2e", 0.986, 0.25, 0.0993]], "relaxed_in": "r²SCAN+rVV10", "starting_structure": "a calculated one from the Alexandria database"}, "ground_state": {"method": "r²SCAN+rVV10", "program": "dft", "energy_above_hull_meV_per_atom": 32, "band_gap_eV": 2.72, "band_gap_with_spin_orbit_eV": 2.66, "magnetic_order": "none"}, "run_times": {"this_property": ["HSE06 single point with band energies, 2 runs (10 atoms): 12 s (18 k-points, bands at 2 k-points) and 21 s (50 k-points, bands at 7 k-points) on 16 vCPUs (Intel Xeon).", "HSE06+SOC single point with band energies (10 atoms, 18 k-points, bands at 2 k-points): 27 s on 16 vCPUs (AMD EPYC).", "Together these used 16 vCPU-minutes."]}}